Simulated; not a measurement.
{"formula": "FrRb4F5", "space_group": "C2/m", "property": "spin–orbit splittings at the band edges", "method": {"name": "r²SCAN with spin–orbit coupling", "program": "dft", "known_error": "In our tests on 11 semiconductors with no atom heavier than tellurium, r²SCAN's split-off energies were typically 5% under the measured ones (in Carrier and Wei, arXiv:cond-mat/0403409), while its gaps are usually too narrow, and its spin splittings have had only one test against measurement (Sakano et al., arXiv:1205.3005)."}, "notes": ["The bands, and so the gap, were made self-consistent with spin–orbit coupling, with no atom moved.", "The crystal has an inversion, which with time reversal keeps every level twofold, so no band's spins are split.", "Coordinates of k are in the reciprocal axes of the conventional cell.", "The remaining notes are on the crystal's structure and ground state.", "Nearly all the compounds of Fr from which the hull is built are copies of like elements' compounds, so a missing competing phase is likelier than usual.", "The gap of a halide in r²SCAN is typically 25 to 35% too narrow, by our tests.", "With spin–orbit coupling a gap in r²SCAN is usually too narrow, so it needn't be nearer the real one than the gap without."], "values": {"r²SCAN_gap_without_the_coupling_eV": 5.98, "r²SCAN_gap_with_the_coupling_eV": 5.83, "valence_top_at": "zone-boundary point k = (0.5, 0.5, 0)", "conduction_bottom_at": "Γ", "valence_spin_splitting_meV": 0, "valence_spin_splitting_coefficient_α_eV_Å": 0, "conduction_spin_splitting_meV": 0, "conduction_spin_splitting_coefficient_α_eV_Å": 0}, "structure": {"cell": {"a": 13.472, "b": 4.064, "c": 9.953, "beta": 119.44}, "sites": [["Fr", "2a", 0, 0, 0], ["Rb", "4i", 0.2006, 0, 0.7938], ["Rb", "4i", 0.4014, 0, 0.5969], ["F", "2c", 0, 0, 0.5], ["F", "4i", 0.2048, 0, 0.3133], ["F", "4i", 0.3904, 0, 0.1096]], "relaxed_in": "r²SCAN", "starting_structure": "a guess, made by putting other elements into another crystal's structure, with its cell estimated from like compounds, by learned potentials and a fit to DFT's volumes"}, "ground_state": {"method": "r²SCAN", "program": "dft", "energy_above_hull_meV_per_atom": 10, "magnetic_order": "none"}, "notes_on_the_results": {"notes": ["Without the coupling, the valence edge at the zone-boundary point k = (0.5, 0.5, 0) has three levels within 92 meV. With it, the second pair of levels there lies 79 meV lower than the first, and the third 394 meV lower. The closest fit to one threefold level has a split-off energy of 348 meV. That doesn't count as a value, since without the coupling another level lies only 204 meV beyond them, and may be among those pairs.", "Without the coupling, the conduction edge isn't a threefold level that lies clear of the other bands, so it gets no split-off energy."]}, "run_times": {"this_property": ["r²SCAN+SOC single point with band energies (10 atoms, 48 k-points, with a search for the band edges over many further k-points): 86 s on 16 vCPUs (AMD EPYC)."]}}